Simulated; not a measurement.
{"property": "core-level binding energies and their shifts (XPS)", "surface": "Si₀.₅Ge₀.₅(100)-(2×1), with one Cl on each dimer atom", "species": "MoO2Cl2 (dichlorodioxomolybdenum), after a reaction on the surface. It has become Cl3MoO2 (with Cl from the slab, bonded to the surface's Si). Within the slab 1 Si–Cl bond opened.", "structure_from": "r²SCAN+rVV10 in our DFT code relaxed it, after a search with a learned potential. That search was for the whole adsorbate and met this product on the way, so other products may lie lower, and the barrier to it wasn't calculated. In that functional it lies at -0.65 eV from the clean slab and the free adsorbate.", "series": ["Core levels of the products of the adsorption of compounds of Mo on Si₀.₅Ge₀.₅(100)-(2×1), with one Cl on each dimer atom, changing the ligands", "Core levels of the products of the adsorption of MoO2Cl2 on the Cl-ended (100) faces of Si and Ge, changing the share of Ge", "Core levels of the products of the adsorption of MoO2Cl2 on Si₀.₅Ge₀.₅(100), changing how the surface is ended"], "slab": "The slab was cut from the bulk crystal, with 7 atomic layers and an H-capped back. The lowest 2 layers and their H are held. Here its cell has 28 Si, 28 Ge, 16 H, 10 Cl, Mo and 2 O in all, on 1.22 nm², which makes 0.82 of the added species per nm². The alloy is one random arrangement, with each layer half Ge and every dimer Si–Ge, whereas Ge gathers at a real face.", "definition": "A binding energy is the energy that takes one electron out of that atom's core shell, with the other electrons relaxed and the nuclei held, as in the main line of an X-ray photoelectron spectrum (XPS). It counts from the clean face's vacuum level, with the substrate's own lines held where they are on the clean face, as spectra are aligned in practice. A measured spectrum counts from the sample's Fermi level, and so lies several eV lower, so it's the distances between the lines here, the substrate's included, that compare with one. A shift is this line less the other, so that a positive one is a higher binding energy. Its initial-state part is the change in the depth of the shell's Kohn–Sham level without a hole, and its final-state part is the rest, which is negative where the hole is better screened. Satellites, multiplets and vibrations are left out.", "method": "Plane-wave PAW DFT in VASP 6.6.1, in r²SCAN, HSE06 and PBEsol, all on that one structure, with a cutoff of 450 eV, real-space projectors, Gaussian smearing of 0.05 eV, a shifted 2×2 mesh, and the Coulomb kernel cut off across the vacuum. The PAW files are Si_GW, Ge_d, H, Cl_GW, Mo_sv and O. Each energy is the difference of two self-consistent total energies, with and without the hole (ΔSCF). The hole is spherical and has no spin, and the rest of the core is frozen. The runs have no spin. The electron leaves the slab. Our own classical correction turns the thin slab, with a hole in every cell, into a thick solid with one hole. It treats the hole as a charge in a layered dielectric (after Komsa and Pasquarello, Phys. Rev. Lett. 110, 095505, 2013), whose permittivity is the slab's own answer to a field in r²SCAN. With a hole the bands' fillings are held, with few or no empty bands, so VASP's warnings of too few bands and of their order are expected. The energy is minimised until a step gains under 3 meV, or for at most 16 steps (twice, if those still gain over 30), in PBEsol from the ground state's orbitals, and then in each other functional from the last one's. That aims at the state which grows out of the ground state, though where the hole pulls an empty level down, electrons can drift into it. Ge's 3d shell is in the valence, so a hole in its 3p shell stands in for one in 3d. HSE06 took one point of that mesh, plus r²SCAN's change from there to the whole mesh. Charges are Bader's, from critic2, and count the hole's own. They're only a rough guide to a shift, since a hole makes its atom's basin swell, and the border between two atoms of one element moves easily. So a species' gain of Bader electrons overstates what the hole draws from the slab, most of all where its atom is bonded to the surface. A bond here is a distance within about 0.4 Å of the sum of two covalent radii.", "scale": "", "known_errors": "Our lab check was on bare and ended faces of Si, Ge, diamond and SiC, small organic molecules on Si and Ge, and bare III–V faces. r²SCAN missed 31 measured shifts between two lines of one element in one sample by 0.12 eV on average, or 25% of their mean size (HSE06 by 0.12 eV and PBEsol by 0.14 eV), and by 0.6 at most, and had the right sign in 24 of the 25 of 0.2 eV or more. It missed 6 distances between lines of unlike elements by 0.17 eV on average, or 0.06% (HSE06 by 0.16 eV and PBEsol by 0.24 eV), and by 0.3 at most. In a change of those from one species or surface to another it missed by 0.23 eV, or 25% of the changes' mean size. That met our own marks. It had no case like this one, with such a species on this sort of substrate, so these values' errors may be larger. A transition metal's own line in a compound is less sure: r²SCAN missed 6 measured shifts of Ti, Cr, Fe and Co between gases by 0.45 eV on average, or 18% (HSE06 by 0.30 eV). The scale of Mo is set in a metallic crystal, and carries over to other materials less well. On such scales r²SCAN's binding energies of gases were off from measurements by -0.1 to +0.1 eV for Sn, -1.2 to -0.3 eV for Ti, -1.1 to -0.3 eV for Cr, +0.3 to +0.4 eV for Fe and +0.2 to +0.9 eV for Co (at most 0.3%), and no other element was tested. A distance between such a line and another element's has that error too, and shifts between like compounds should be surer. On the molecules by which we chose the PAW files, r²SCAN's shifts differed on average from those of all-electron PySCF, whose whole core relaxes, by 0.17 eV for Mo (3%; 4 molecules; 0.04 eV in the final-state part alone), 0.03 eV for O (2%; 8 molecules; 0.05 eV in the final-state part alone), 0.09 eV for Cl (3%; 7 molecules; 0.03 eV in the final-state part alone), 0.18 eV for Si (7%; 6 molecules; 0.11 eV in the final-state part alone) and 0.04 eV for Ge (1%; 5 molecules; 0.10 eV in the final-state part alone). In tests on a few insulators and semiconductors, a line moved by 0.03 eV on average and 0.16 at most with the holes twice as far apart, at the same coverage (21 holes, in PBEsol); by 0.03 eV on average and 0.10 at most with a thicker slab (9 holes, in PBEsol); by 0.01 eV on average and 0.08 at most with a finer k-mesh (15 holes, in PBEsol); by 0.03 eV on average and 0.13 at most with a cutoff of 600 eV and exact projectors (9 holes, in r²SCAN). Between our thin slabs of one compound, the distance of the substrate's own lines from each other varies by up to about 0.4 eV (0.7 in SrTiO₃). No shift of a surface species from a free molecule was checked against measurements, and such a one also has the error of the face's vacuum level. The lines are for this coverage, and include the field of the species in the other cells. In three PBEsol tests outside metals, a quarter of the coverage moved a line by 0.14 to 0.37 eV, or 14 to 27% of the species' change to the vacuum level. A line also depends on its structure: bonds 0.02 Å shorter moved one molecule's Hf 4f by 0.22 eV.", "substrate": {"about": "Its own lines are of a hole on one atom near the clean slab's middle, which is only 6 Å under its outermost atoms, moved by their initial-state shifts to the mean of that element's atoms there.", "binding_energy_eV": {"Si 2p3/2": {"r²SCAN": 105.31, "HSE06": 105.43, "PBEsol": 105.36}, "Ge 3d5/2": {"r²SCAN": 34.98, "HSE06": 35.11, "PBEsol": 34.96}}, "standard_deviation_of_those_atoms'_levels_in_r²SCAN_eV": {"Si": 0.14, "Ge": 0.1}, "electronic_permittivity_in_the_slab's_middle_in_r²SCAN": 13.0, "change_of_the_vacuum_level_from_the_clean_face's_in_r²SCAN_eV": 0.03}, "lines": [{"line": "Mo 3d5/2", "atom": "Mo1", "which_is": "Mo in Cl2MoO2, bonded to 2 O and 2 Cl, and to Cl of the surface", "atoms_like_it_with_itself": 1, "bond_lengths_ang": {"O": [1.65, 1.89], "Cl": [2.26, 2.29], "surface Cl": [2.36]}, "height_over_the_clean_face's_outermost_heavy_atom_ang": 1.0, "doubt": "Its energy was slow to settle, probably as electrons drifted into a level that the hole pulls down. So every functional's value may include some or all of that transfer, and a measured line may be split, or lie higher. The functionals differ by over 1 eV, which is far more than usual.", "binding_energy_eV": {"r²SCAN": 237.01, "HSE06": 237.8, "PBEsol": 236.55}, "shifts": [{"from": "free MoO2Cl2's Mo bonded to 2 O and 2 Cl", "eV": {"r²SCAN": -2.6, "HSE06": -2.48, "PBEsol": -2.59}, "initial-state_part_in_r²SCAN_eV": 0.94, "final-state_part_in_r²SCAN_eV": -3.54}], "in_r²SCAN": {"bader_charge_without_and_with_the_hole_e": [2.44, 2.02], "species'_gain_of_bader_electrons_with_the_hole": 0.84, "correction_for_the_hole's_images_already_included_eV": 2.5}}, {"line": "O 1s", "atom": "O2", "which_is": "O in Cl2MoO2, bonded to Mo, and to Si of the surface", "atoms_like_it_with_itself": 1, "bond_lengths_ang": {"Mo": [1.89], "surface Si": [1.64]}, "height_over_the_clean_face's_outermost_heavy_atom_ang": -0.5, "doubt": "Its energy was slow to settle, probably as electrons drifted into a level that the hole pulls down. So every functional's value may include some or all of that transfer, and a measured line may be split, or lie higher. ", "binding_energy_eV": {"r²SCAN": 536.74, "HSE06": 536.84, "PBEsol": 536.73}, "shifts": [{"from": "free MoO2Cl2's O bonded to Mo", "eV": {"r²SCAN": -1.65, "HSE06": -1.61, "PBEsol": -1.74}, "initial-state_part_in_r²SCAN_eV": 0.23, "final-state_part_in_r²SCAN_eV": -1.88}], "in_r²SCAN": {"bader_charge_without_and_with_the_hole_e": [-1.31, -0.84], "species'_gain_of_bader_electrons_with_the_hole": 0.34, "correction_for_the_hole's_images_already_included_eV": 2.65}}, {"line": "Cl 2p3/2", "atom": "Cl3", "which_is": "Cl in Cl2MoO2, bonded to Mo", "atoms_like_it_with_itself": 2, "bond_lengths_ang": {"Mo": [2.29]}, "height_over_the_clean_face's_outermost_heavy_atom_ang": 2.2, "doubt": "Its energy was slow to settle, probably as electrons drifted into a level that the hole pulls down. So every functional's value may include some or all of that transfer, and a measured line may be split, or lie higher. ", "binding_energy_eV": {"r²SCAN": 203.78, "HSE06": 203.95, "PBEsol": 203.75}, "shifts": [{"from": "free MoO2Cl2's Cl bonded to Mo", "eV": {"r²SCAN": -2.77, "HSE06": -2.64, "PBEsol": -2.82}, "initial-state_part_in_r²SCAN_eV": -0.42, "final-state_part_in_r²SCAN_eV": -2.35}], "in_r²SCAN": {"bader_charge_without_and_with_the_hole_e": [-0.44, 0.1], "species'_gain_of_bader_electrons_with_the_hole": 0.45, "range_of_the_like_atoms'_initial-state_shifts_from_this_one_eV": [0.0, 0.31], "correction_for_the_hole's_images_already_included_eV": 2.85}}, {"line": "O 1s", "atom": "O4", "which_is": "O in Cl2MoO2, bonded to Mo", "atoms_like_it_with_itself": 1, "bond_lengths_ang": {"Mo": [1.65]}, "height_over_the_clean_face's_outermost_heavy_atom_ang": 1.4, "doubt": "Its energy was slow to settle, probably as electrons drifted into a level that the hole pulls down. So every functional's value may include some or all of that transfer, and a measured line may be split, or lie higher. ", "binding_energy_eV": {"r²SCAN": 536.86, "HSE06": 537.08, "PBEsol": 536.81}, "shifts": [{"from": "free MoO2Cl2's O bonded to Mo", "eV": {"r²SCAN": -1.53, "HSE06": -1.36, "PBEsol": -1.66}, "initial-state_part_in_r²SCAN_eV": 0.94, "final-state_part_in_r²SCAN_eV": -2.47}], "in_r²SCAN": {"bader_charge_without_and_with_the_hole_e": [-0.67, -0.48], "species'_gain_of_bader_electrons_with_the_hole": 0.54, "correction_for_the_hole's_images_already_included_eV": 2.72}}, {"line": "Si 2p3/2", "atom": "Si5", "which_is": "surface Si bonded to Si and 2 Ge, and to O of the species", "atoms_like_it_with_itself": 1, "bond_lengths_ang": {"Si": [2.37], "Ge": [2.4, 2.46], "species O": [1.64]}, "height_over_the_clean_face's_outermost_heavy_atom_ang": -2.1, "binding_energy_eV": {"r²SCAN": 106.05, "HSE06": 106.2, "PBEsol": 106.01}, "shifts": [{"from": "the substrate's own line", "eV": {"r²SCAN": 0.74, "HSE06": 0.76, "PBEsol": 0.64}, "initial-state_part_in_r²SCAN_eV": 0.49, "final-state_part_in_r²SCAN_eV": 0.25}], "in_r²SCAN": {"bader_charge_without_and_with_the_hole_e": [1.06, 0.25], "correction_for_the_hole's_images_already_included_eV": 2.53}}, {"line": "Cl 2p3/2", "atom": "Cl6", "which_is": "surface Cl bonded to Mo of the species", "atoms_like_it_with_itself": 1, "bond_lengths_ang": {"species Mo": [2.36]}, "height_over_the_clean_face's_outermost_heavy_atom_ang": -0.8, "doubt": "Its energy was slow to settle, probably as electrons drifted into a level that the hole pulls down. So every functional's value may include some or all of that transfer, and a measured line may be split, or lie higher. ", "binding_energy_eV": {"r²SCAN": 204.05, "HSE06": 204.18, "PBEsol": 204.02}, "in_r²SCAN": {"bader_charge_without_and_with_the_hole_e": [-0.55, 0.01], "correction_for_the_hole's_images_already_included_eV": 2.67}}], "agreement_of_the_functionals": {"shifts_whose_sign_they_agree_on": 5, "shifts_whose_sign_they_disagree_on": 0, "their_mean_span": "0.17 eV, or 9% of the shifts' mean size"}, "clean_face's_top_atoms'_binding_energies_in_r²SCAN_eV": ["Cl bonded to Ge, 0.1 Å deep: 204.16", "Si bonded to Cl and 3 Ge, 2.0 Å deep: 106.12", "Cl bonded to Si, 0.1 Å deep: 204.76", "Si bonded to Cl, Si and 2 Ge, 2.1 Å deep: 106.08", "Si bonded to Cl, 2 Si and Ge, 2.1 Å deep: 106.07"], "structure": {"about": "In Å, with z along the outward normal. The atoms with lines are numbered, and the rest of the species and the slab's nearest atoms follow.", "cell_ang": [[11.067, 0.0, 0.0], [0.0, 11.067, 0.0], [0.0, 0.0, 24.0]], "atoms": ["Mo1 0.00 0.00 0.00", "O2 1.18 -0.32 -1.44", "Cl3 -1.88 -0.25 1.28", "O4 0.46 1.53 0.44", "Si5 1.45 -0.60 -3.03", "Cl6 -1.53 0.19 -1.78", "Cl 1.12 -1.46 1.31", "Si 2.30 1.21 -4.30", "Ge -0.44 -1.54 -4.19", "Ge 3.15 -2.37 -3.06", "Ge -3.37 1.36 -4.14", "Cl -2.06 3.30 -0.89", "Cl -1.82 -3.13 -0.93", "Cl -4.90 -0.10 -1.02", "Si 3.61 -0.09 -5.78", "Ge -2.47 3.36 -3.01", "Cl 3.50 2.64 -1.05", "Cl 3.63 -2.86 -1.01"]}, "run_times": ["the ground state of a slab in VASP, in PBEsol and then r²SCAN, with its answer to a field (85 atoms): 910 s on 16 vCPUs (AMD EPYC).", "the ground state of a slab in VASP, in PBEsol and then r²SCAN and then HSE06 (85 atoms): 2,117 s on 16 vCPUs (AMD EPYC).", "a core hole of a slab in VASP, in PBEsol and then r²SCAN, 6 runs (85 atoms): 443 to 795 s each on 16 vCPUs (AMD EPYC, Intel Xeon).", "a core hole of a slab in VASP, in PBEsol and then r²SCAN and then HSE06, 6 runs (85 atoms): 908 to 1,526 s each on 16 vCPUs (AMD EPYC)."]}